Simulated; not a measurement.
{"formula": "CaCePa2O8", "space_group": "I-4m2", "property": "band gap under pressure", "method": {"name": "r²SCAN, from cells of slightly less and more volume with the shape and atoms relaxed, at 0 K", "program": "dft", "known_error": "In our tests of r²SCAN on nine mostly stiff crystals without moments, the gap's dE/d ln V was on average 1.0 eV from the measured one and its dE/dP 7 meV per GPa, though a soft crystal's error per GPa can be many times that."}, "notes": ["The slopes leave out spin–orbit coupling, which can change them.", "The remaining notes are on the crystal's structure and ground state.", "Few compounds of Pa have been made, so a missing competing phase is likelier than usual.", "Where empty 5f levels set the gap, that in r²SCAN can be far narrower than a hybrid functional's, and we haven't tested it against measurement."], "structure": {"cell": {"a": 5.403, "c": 10.734}, "sites": [["Ca", "2a", 0, 0, 0], ["Ce", "2c", 0, 0.5, 0.25], ["Pa", "2b", 0, 0, 0.5], ["Pa", "2d", 0, 0.5, 0.75], ["O", "16j", 0.2364, 0.2453, 0.6272]], "relaxed_in": "r²SCAN", "starting_structure": "a calculated one from the Alexandria database"}, "values": {"gap_slope_with_pressure_meV_per_GPa": 27.9, "gap_slope_with_log_volume_eV": -5.47, "least_direct_gap_slope_with_log_volume_eV": -5.47, "hydrostatic_bulk_modulus_GPa": 196}, "ground_state": {"method": "r²SCAN", "program": "dft", "energy_above_hull_meV_per_atom": 0, "band_gap_eV": 2.18, "band_gap_with_spin_orbit_eV": 2.1, "magnetic_order": "none"}, "notes_on_the_results": {"notes": ["With 2% less and more volume (steps of 0.02 in ln V), and the shape and atoms relaxed, the pressure changes by +4.09 and −3.75 GPa, which is a bulk modulus of 196 GPa. Each 1% of volume changes a by 0.35% and c by 0.31%.", "The r²SCAN gap changes by +110 meV when squeezed and by −108 meV when stretched, so dE/d ln V is −5.47 eV and dE/dP is 27.9 meV per GPa.", "The gap stays direct, so the least direct gap has nearly the same slope."]}, "run_times": {"this_property": ["r²SCAN relaxation in a fixed cell, 5 runs (12 atoms, 245 k-points): from 4 s (2 steps) to 16 s (3 steps) on 16 vCPUs, summing to 51 s.", "r²SCAN single point with band energies, 3 runs (12 atoms, 75 k-points, bands at 40 k-points): 13 to 20 s each on 4 vCPUs (Intel Xeon), summing to 46 s.", "Together these used 17 vCPU-minutes."]}}